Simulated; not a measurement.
{"fragment": "Co(iPr-amd)2", "formula": "CoC16H34N4", "covered_by": "I*, 6 in the cell, or 4.0 a nm²", "abbreviations": {"iPr-amd": "N,N'-diisopropylacetamidinate, C8H17N2"}, "face": "CoSi₂(111)", "about": "Part of a network of reactions for the thermal atomic layer deposition of CoSi2 on itself. The slab was cut from the crystal at rev-vdW-DF2's lattice (a = 5.349 Å), and is 10.7 Å thick, with its lowest 50% of atoms held and Si outermost. In rev-vdW-DF2 it had the lowest surface energy of 18 endings of 9 low-index faces that aren't polar, each in its smallest cell, at chemical potentials midway between those of the film's equilibria with its two neighbouring solids. In rev-vdW-DF2's tests of this slab with Cl, CO and an adatom, a finer k-mesh than the energies' moved an energy of adsorption by up to 0.02 eV (1.6%), a wider cell (where the site was the same) by 0.01 eV (1.2%), and more held layers by 0.09 eV (7.5%), where the percentages are of those energies' mean size.", "method": "Plane-wave PAW DFT in our DFT code. rev-vdW-DF2 made the structures and vibrations, from starts that learned potentials proposed, and r²SCAN+rVV10, optB88-vdW and RPBE are single points on those structures. optB88-vdW is close kin to rev-vdW-DF2, so their agreement shows little. RPBE has no dispersion, so it binds large fragments too weakly, to the slab and to each other. A star marks what is adsorbed. Energies are electronic, with no zero-point energy unless they say so. PET-MAD ran with D3 dispersion. The slab is Co48Si96, with its lowest 72 atoms held, in a cell of 1.49 nm² by 32.5 Å, with a dipole correction. Its k-mesh is 2×2 shifted for structures and 3×3 shifted for energies, which are extrapolated from a Gaussian smearing of 0.2 eV. Each energy had a search for lower electronic states. rev-vdW-DF2's also tested for a magnet, and the other methods have spin only where it found one. In a bond or a structure the slab's atoms are marked (s) and the layer's (l), and z is from the slab's highest atom under the layer alone. Atoms count as bonded within 1.22 times the sum of their covalent radii plus 0.1 Å, and hollows of different stacking aren't told apart. Wavenumbers are with the slab held still, so by the reduced mass the stretch of a bond to one of its atoms is too low, by up to about half where that atom is much the lighter. The layer is held still too, so the stretch of a heavy atom's bond to one of its light atoms can be several times too low. The layer's copies are spectators, and whatever the equation names is added to them. Every structure has that same count, which stay whole on the slab but are arranged anew, and its energy is taken against the layer alone, as its own search arranged it, which needn't be the lowest way. What is added can squeeze the spectators into the rest of a small cell, which can cost more than on a wide face at this coverage. Only a metal atom that is added, bare or in a complex, may bond to spectators, and not if one of its ligands is their like. Any other bond to one counts as another species, and so as another step. Whether such a layer would form, or last at a process's temperature, isn't tested here.", "the_layer_alone_in_rev-vdW-DF2": {"copies_by_their_bonds": {"I to 1 Co and 1 Si": 6}}, "known_errors": ["Against 9 binding energies of H, O and small molecules on Ru, Rh and Ir, derived from measurements, the mean absolute error was 0.33 eV (29% of the mean size) in rev-vdW-DF2, 0.49 (43%) in r²SCAN+rVV10, 0.33 (29%) in optB88-vdW and 0.29 (25%) in RPBE. In rev-vdW-DF2, all of them were too strong. RPBE's error is mostly that of NH₃ and two alkanes, which it binds too weakly or not at all. In rev-vdW-DF2, 7 differences between them of over 0.2 eV (0.61 on average) were 25% off, and 100% had the right sign. So rev-vdW-DF2 missed our pass mark (0.2 eV and 25%, with differences under 50% off and 85% right in sign). Trends between faces are barely tested. No measured case had a halogen, a precursor or a large ligand, or was on Mo or a compound.", "In all 26 whole reactions that were checked against tabulated enthalpies (of metal halides, carbonyls and RuO₄), all four methods put the way from the gaseous precursor to the film too far uphill, by a mean 1.6 to 1.9 eV a molecule (47% to 57% of the mean size). Their spread doesn't show this error, and how it's shared among the steps is unknown.", "That check is of clean faces. Among spectators only two values were checked, water's binding among O on Ru and CO's barrier to burning among O on Rh (with 0.44 of a layer, against the measured 0.5), and the mean absolute error was 0.18 eV (20% of the mean size) in rev-vdW-DF2, 0.33 (37%) in r²SCAN+rVV10, 0.18 (21%) in optB88-vdW and 0.27 (30%) in RPBE. These are too few for a pass.", "A lower arrangement may exist. A fragment that is no step's reactant has seldom had such a start.", "Of 161 random states and tops on covered faces, a search twice as long from another seed found one lower by over 0.1 eV for 29 (18%), by 1.12 eV at most, and only a higher one for 25. It found one for 1 of the 2 that had none.", "In 14 random cases with no spin in the narrower cells, VASP's r²SCAN+rVV10 gave the saddles' heights over their two ends within 0.008 eV of this program's on average (1.0% of their mean size), and 0.04 eV at worst."], "search": "The learned potential PET-MAD relaxed 56 starts, and then 32 changes to the lowest. The starts brought the free molecule down onto the layer or into a hole in it, or took its poses from the clean face, so a lower form may lie behind a barrier. Another learned potential relaxed the lowest again. DFT relaxed 4 of the proposed structures.", "reaction": "Co(iPr-amd)2(g) → Co(iPr-amd)2*", "its_energy_eV": {"covered": {"rev-vdW-DF2": -1.57, "r²SCAN+rVV10": -1.19, "optB88-vdW": -1.96, "RPBE": 0.89, "range": "2.85 eV, 203% of their mean size (0.77 eV without RPBE)", "signs": "differ, but only by RPBE's"}, "clean": {"rev-vdW-DF2": -2.97, "r²SCAN+rVV10": -3.02, "optB88-vdW": -3.19, "RPBE": 0.45}}, "rise_from_the_clean_face_eV": {"rev-vdW-DF2": 1.4, "r²SCAN+rVV10": 1.83, "optB88-vdW": 1.23, "RPBE": 0.43, "range": "1.40 eV, 115% of their mean size (0.60 eV without RPBE)", "signs": "agree"}, "in_rev-vdW-DF2": {"bonded": "it lies clear of the slab; Co to a spectator's I", "bonded_on_the_clean_face": "Co to 1 Co and 1 Si; N to 1 Si (×2)", "bonds_to_the_slab_Å": "none, and the nearest contact is 3.35 Å", "own_bonds_Å": {"Co1–C6": 2.37, "C2–C6": 1.5, "Co1–N7": 1.9, "C6–N7": 1.34, "N7–C8": 1.46, "C8–C10": 1.53, "C8–C14": 1.53, "Co1–N18": 1.91, "C6–N18": 1.34, "N18–C19": 1.46, "C19–C21": 1.53, "C19–C25": 1.53, "Co1–C33": 2.36, "C29–C33": 1.5, "Co1–N34": 1.9, "C33–N34": 1.34, "N34–C35": 1.46, "C35–C37": 1.53, "C35–C41": 1.53, "Co1–N45": 1.9, "C33–N45": 1.34, "N45–C46": 1.46, "C46–C48": 1.54, "C46–C52": 1.53}, "bader_charge_e": 0.19, "bader_charges_e": {"Co1": 0.98, "C2": 0.01, "C6": 1.0, "N7": -1.12, "C8": 0.39, "C10": 0.01, "C14": 0.02, "N18": -1.12, "C19": 0.39, "C21": 0.02, "C25": 0.03, "C29": 0.0, "C33": 1.0, "N34": -1.12, "C35": 0.39, "C37": 0.02, "C41": 0.03, "N45": -1.12, "C46": 0.39, "C48": 0.02, "C52": 0.01}, "work_function_eV": {"the_layer_alone": 4.58, "with_it": 3.88}, "moment_of_the_cell_μB": 1.17, "wavenumbers_cm-1": "35 38 44 47 51 51 58 61 70 74 82 92 109 111 116 125 130 137 147 155 167 178 185 187 206 211 213 219 232 236 241 247 258 269 285 299 305 320 378 386 398 403 407 419 439 458 464 474 508 517 523 536 550 665 671 783 792 809 819 858 860 892 892 896 896 901 909 919 920 921 922 990 991 999 1001 1054 1056 1104 1105 1107 1110 1118 1120 1141 1142 1150 1153 1185 1200 1292 1297 1307 1310 1318 1321 1324 1331 1340 1341 1342 1343 1344 1349 1361 1362 1363 1363 1394 1405 1416 1422 1422 1427 1427 1428 1429 1432 1433 1433 1436 1437 1444 1448 1449 1451 1454 1455 1458 1478 1491 1494 2905 2906 2932 2936 2939 2939 2939 2945 2945 2948 2949 2951 2958 2974 2986 2999 3005 3006 3006 3007 3009 3009 3009 3011 3012 3015 3015 3019 3024 3024 3038 3039 3056 3080", "to_the_nearest_spectators_Å": ["Co1–I(l) 3.06", "H53–I(l) 2.94", "H24–I(l) 3.36"], "structure_Å": "Co1 0.00 0.00 5.17; C2 3.16 -2.17 5.71; H3 4.05 -1.74 5.24; H4 3.03 -3.19 5.34; H5 3.35 -2.22 6.80; C6 1.93 -1.34 5.44; N7 0.67 -1.76 5.36; C8 0.17 -3.13 5.49; H9 -0.93 -3.02 5.55; C10 0.47 -3.97 4.25; H11 -0.05 -4.94 4.31; H12 0.13 -3.46 3.33; H13 1.54 -4.17 4.14; C14 0.59 -3.83 6.79; H15 0.40 -3.17 7.66; H16 -0.01 -4.74 6.92; H17 1.65 -4.11 6.80; N18 1.91 -0.02 5.26; C19 3.07 0.86 5.31; H20 3.98 0.23 5.28; C21 3.12 1.78 4.09; H22 3.18 1.20 3.15; H23 2.23 2.41 4.02; H24 4.00 2.44 4.13; C25 3.10 1.64 6.63; H26 2.19 2.25 6.74; H27 3.15 0.95 7.48; H28 3.98 2.31 6.66; C29 -3.17 2.12 4.59; H30 -3.94 2.02 5.37; H31 -2.95 3.18 4.45; H32 -3.60 1.74 3.65; C33 -1.94 1.33 4.94; N34 -1.90 0.00 5.07; C35 -3.06 -0.87 4.99; H36 -3.94 -0.25 4.75; C37 -2.92 -1.90 3.86; H38 -2.87 -1.42 2.88; H39 -3.78 -2.59 3.86; H40 -2.00 -2.50 3.98; C41 -3.32 -1.53 6.35; H42 -2.46 -2.14 6.66; H43 -3.49 -0.77 7.12; H44 -4.20 -2.19 6.30; N45 -0.68 1.77 5.10; C46 -0.21 3.15 5.08; H47 0.85 3.08 5.39; C48 -0.89 4.03 6.13; H49 -1.93 4.27 5.87; H50 -0.88 3.54 7.12; H51 -0.35 4.99 6.22; C52 -0.23 3.76 3.68; H53 -1.24 3.80 3.27; H54 0.39 3.17 2.98; H55 0.17 4.79 3.70; I(l) -0.10 0.05 2.11; I(l) -3.28 5.54 2.05; I(l) 6.41 3.57 2.09"}, "notes": ["Each method takes the free molecule at its own lowest spin, with 1 unpaired electron in rev-vdW-DF2, but 3 in r²SCAN+rVV10 and 3 in RPBE. On the surface they all began from rev-vdW-DF2's spin, so one that favours another may bind it too weakly, by up to several tenths of an eV.", "Co(iPr-amd)2* is bound differently on the clean face (Co to 1 Co and 1 Si; N to 1 Si (×2)), so the two faces' values are of unlike states."], "run_times": ["a search for a fragment's layers with the learned potential PET-MAD (158 atoms): 3,680 s on 16 vCPUs (AMD EPYC).", "anneals by molecular dynamics, and relaxations with a learned potential, and not DFT (150 atoms): 153 s on one shared H100.", "relaxations with a learned potential, and not DFT, 2 runs (150 to 205 atoms): 2 s each on one shared H100.", "rev-vdW-DF2 relaxation of a slab in our DFT code, 8 runs (150 to 205 atoms): 108 to 1,678 s each on 16 vCPUs (AMD EPYC, Intel Xeon).", "rev-vdW-DF2 single point on a slab in our DFT code, with a search for lower electronic states, 3 runs (150 atoms): 118 to 2,638 s each on 16 vCPUs (AMD EPYC, Intel Xeon).", "a search for a fragment's poses with the learned potential PET-MAD (199 atoms): 2,814 s on 16 vCPUs (AMD EPYC).", "a search for a fragment's poses among spectators with the learned potential PET-MAD (205 atoms): 1,149 s on 16 vCPUs (AMD EPYC).", "a search for spectators' places around a held fragment with the learned potential PET-MAD (205 atoms): 556 s on 16 vCPUs (AMD EPYC).", "r²SCAN+rVV10 single point on a slab in our DFT code, with a search for lower electronic states (150 atoms): 717 s on 16 vCPUs (Intel Xeon).", "optB88-vdW single point on a slab in our DFT code, with a search for lower electronic states (150 atoms): 332 s on 16 vCPUs (Intel Xeon).", "RPBE single point on a slab in our DFT code, with a search for lower electronic states (150 atoms): 85 s on 16 vCPUs (AMD EPYC).", "rev-vdW-DF2 single point on a slab in our DFT code, with a search for lower electronic states (205 atoms): 490 s on 32 vCPUs (AMD EPYC).", "rev-vdW-DF2 force constants of an adsorbate by finite differences in our DFT code, 10 runs (205 atoms): 1,689 to 4,387 s each on 16 vCPUs (AMD EPYC, Intel Xeon).", "r²SCAN+rVV10 single point on a slab in our DFT code, with a search for lower electronic states (205 atoms): 974 s on 32 vCPUs (AMD EPYC).", "optB88-vdW single point on a slab in our DFT code, with a search for lower electronic states (205 atoms): 416 s on 32 vCPUs (AMD EPYC).", "RPBE single point on a slab in our DFT code, with a search for lower electronic states (205 atoms): 290 s on 32 vCPUs (AMD EPYC)."]}